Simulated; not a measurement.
{"formula": "EuYbPd2Pb4", "space_group": "Amm2", "property": "plasma frequency and Fermi velocity", "method": {"name": "r²SCAN", "program": "The DFT code and BoltzTraP2 26.3.1", "known_error": "In our tests on 28 metals, its plasma frequencies missed the measured ones by 13% in the median and were mostly too high, most of all in the magnets Fe and FeSn, at 1.7 and 2.6 times the measured."}, "notes": ["The sums over the Fermi surface are at 300 K, without spin–orbit coupling. The plasma frequency is Drude's, unscreened. All electrons are taken to have one mean free path λ, which isn't calculated. Correlations that make electrons heavier are left out.", "These are the figures of the magnetic order that is given, and can change much with that order.", "The remaining notes are on the crystal's structure and ground state.", "r²SCAN puts Eu's filled 4f levels too high, which narrows the gap of a compound of divalent Eu or closes it, and its volume can be 5% too small. r²SCAN binds trivalent Yb too weakly, by about 0.6 eV for each Yb atom beyond its usual error, and divalent YbCl₂ by 0.4, in our tests against measurement. It also puts Yb's filled 4f levels too high, which narrows the gap of a compound of divalent Yb or closes it.", "r²SCAN can choose the wrong magnetic order in a metal."], "caution": "Some of these results are doubtful; see the notes after them.", "values": {"plasma_frequency_eV": 3.71, "rms_fermi_velocity_1e5_m_per_s": 5.1, "resistivity_times_mean_free_path_1e-16_ohm_m2": 19.3, "lowest_plasma_frequency_eV": 3.37, "highest_plasma_frequency_eV": 3.95, "resistivity_times_mean_free_path_along_best_axis_1e-16_ohm_m2": 17.6, "resistivity_times_mean_free_path_along_worst_axis_1e-16_ohm_m2": 22.5}, "structure": {"cell": {"a": 7.663, "b": 4.577, "c": 11.553}, "sites": [["Eu", "2a", 0, 0, 0], ["Yb", "2b", 0.5, 0, 0.1471], ["Pd", "2a", 0, 0, 0.2701], ["Pd", "2b", 0.5, 0, 0.8797], ["Pb", "4c", 0.2108, 0, 0.7135], ["Pb", "4c", 0.2936, 0, 0.4319]], "relaxed_in": "r²SCAN", "starting_structure": "a calculated one from the Open Quantum Materials Database"}, "ground_state": {"method": "r²SCAN", "program": "dft", "energy_above_hull_meV_per_atom": 20, "magnetic_order": "antiferromagnetic", "kind_of_order_is_decided_in_this_method": false}, "notes_on_the_results": {"notes": ["The plasma frequency is 3.95 eV along c, 3.77 along b and 3.37 along a, with a root mean square of 3.71. On their own k-mesh, these sums have 0.51 states per eV and atom at the Fermi level.", "The resistivity times λ is 17.6 × 10⁻¹⁶ Ω m² along c, 18.4 along b and 22.5 along a, with a harmonic mean of 19.3.", "A check of the slopes at some points suggests that the interpolation makes the plasma frequency about 4% too low.", "The remaining notes are on the crystal's structure and ground state.", "The magnetic order is undecided, since the lowest states are too close to rank with confidence.", "Spin–orbit coupling takes the ground state's density of states at the Fermi level from 0.53 to 0.85 per eV per atom. So large a change may come from a sharp peak, and is then unreliable."]}, "run_times": {"this_property": ["r²SCAN single point with band energies, 62 runs (16 atoms, 288 k-points, spin-polarised): from 75 s (bands at 96 k-points) to 9.4 min (bands at 320 k-points) on 16 vCPUs, summing to 4.0 h.", "BoltzTraP2, band interpolation and Boltzmann transport, 5 runs (16 atoms): from 11 s (60 bands, 50 irreducible k-points) to 40 s (60 bands, 1,730 irreducible k-points) on 4 vCPUs (AMD EPYC), summing to 98 s.", "BoltzTraP2, band interpolation and Boltzmann transport (16 atoms, 60 bands, 4,683 irreducible k-points): 1.9 min on 32 vCPUs (AMD EPYC).", "Together these used 66 vCPU-hours."]}}